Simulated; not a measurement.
{"formula": "SrCa", "space_group": "P4/nmm", "property": "a calculation that gave no result", "of": {"calculation": "the spins' linear response", "settings": {"transition": "Curie", "functional": "r2SCAN"}}, "method": {"name": "the spins' linear response, for the crystal as relaxed in r²SCAN", "program": "dft"}, "caution": "The crystal's structure or ground state is in some doubt; see the notes after the results.", "structure": {"origin_choice": 2, "cell": {"a": 4.183, "c": 11.364}, "sites": [["Sr", "2c", 0.25, 0.25, 0.1394], ["Ca", "2c", 0.25, 0.25, 0.6106]], "relaxed_in": "r²SCAN", "starting_structure": "a calculated one from the Alexandria database"}, "ground_state": {"method": "r²SCAN", "program": "dft", "energy_above_hull_meV_per_atom": 23, "magnetic_order": "ferromagnetic", "kind_of_order_is_decided_in_this_method": false}, "notes_on_the_results": {"notes": ["The calculation in r²SCAN gave no ordering temperature. The response couldn't be completed, as happens where a moment dies on the finer mesh or the state is unstable, so there are no values.", "The remaining notes are on the crystal's structure and ground state.", "The magnetic order is undecided, since the lowest states are too close to rank with confidence. DFT often gives a metal weak moments that the real one lacks, so this one's may not be real."]}, "run_times": {"this_calculation": ["r²SCAN single point (4 atoms, 100 k-points, spin-polarised, light settings): 14 s on 4 vCPUs (Intel Xeon).", "r²SCAN single point with exchange couplings, stopped by an error (4 atoms, 432 k-points, spin-polarised): 53 s on 16 vCPUs (Intel Xeon).", "Together these used 15 vCPU-minutes."]}}